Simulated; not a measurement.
{"formula": "Ge2TeSe", "space_group": "R-3m", "property": "surface energy and band edges", "of": {"face": "(1 0 -1 4)", "termination": "Ge2TeSe, with Ge2TeSe at 2.90 Å beneath it as cut"}, "method": {"name": "r²SCAN on a slab, with HSE06 for the band edges that are marked so", "program": "dft", "known_error": "In our tests on ten faces, ionisation energies were on average 0.4 eV off in HSE06 and 0.8 in r²SCAN, and up to 1.1 and 1.7 too low (MgO), and seven faces' affinities 0.3 and 0.4 eV off on average, and up to 0.9 and 1.2; the surface energy is untested."}, "notes": ["The cut breaks 5.9 Ge–Se (2.84 Å) and 5.9 Ge–Te (2.96 Å) bonds per nm², for the two new faces together.", "The slab is bare and stoichiometric. A learned potential (PET-OMat) chose its cut and starting positions, from which r²SCAN relaxed it, with its middle held. A reconstruction may have been missed.", "The remaining notes are on the crystal's structure and ground state.", "The ground state's two gaps alone don't show whether spin–orbit coupling has inverted the bands.", "With spin–orbit coupling a gap in r²SCAN is usually too narrow, unless the bands are inverted, so it needn't be nearer the real one than the gap without."], "caution": "Some of these results are doubtful; see the notes after them.", "values": {"surface_energy_J_per_m2": null, "ionisation_energy_eV": 4.07, "electron_affinity_eV": 3.79, "ionisation_energy_hse06_eV": 4.21, "electron_affinity_hse06_eV": 3.67, "gap_at_face_eV": 0.28, "tensile_surface_stress_averaged_over_directions_N_per_m": -1.1, "outer_atoms_move_out_from_slab_middle_A": {"Ge": -0.1, "Te": 0.13, "Se": -0.02}}, "structure": {"cell": {"a": 4.108, "c": 20.02}, "sites": [["Ge", "6c", 0, 0, 0.2447], ["Te", "3a", 0, 0, 0], ["Se", "3b", 0, 0, 0.5]], "relaxed_in": "r²SCAN", "starting_structure": "a calculated one from the Materials Project", "slab": {"atoms": 28, "thickness_A": 20.3, "surface_cell": {"a": 4.11, "b": 8.19, "gamma": 90.0}}}, "ground_state": {"method": "r²SCAN", "program": "dft", "energy_above_hull_meV_per_atom": 97, "magnetic_order": "none"}, "notes_on_the_results": {"notes": ["Relaxed in a learned potential, the crystal would itself distort in this face's cell. That may have lowered the surface energy by up to 0.05 J/m², so it isn't given as a value. The slab's free planes may have distorted too, so its other values are less sure.", "The face is weakly bound and r²SCAN lacks long-range dispersion forces, so its surface energy may be too low.", "The values leave out spin–orbit coupling, which takes the crystal's gap from 0.28 to 0.15 eV, and can move both band edges. If it inverts the bands, the real face may have states that cross the gap.", "The remaining notes are on the crystal's structure and ground state.", "In r²SCAN, a gap as narrow as this crystal's is often half the real one, or less."]}, "run_times": {"this_property": ["The learned potential PET-OMat, first guess at the structure, which DFT may not use (4 atoms): 9 s on 4 vCPUs (Intel Xeon).", "The learned potential PET-OMat, screening and relaxations of candidate slabs, 3 runs (at most 128 atoms): from 34 s (1 face) to 2.1 min (13 faces) on 16 vCPUs (AMD EPYC), summing to 3.3 min.", "r²SCAN relaxation in a fixed cell, 8 runs (cell with vacuum): from 12 s (20 atoms, 18 k-points, 6 steps) to 2.3 min (48 atoms, 12 k-points, 9 steps) on 16 vCPUs (AMD EPYC), summing to 6.5 min.", "r²SCAN single point, 11 runs: from 10 s (4 atoms, 336 k-points) to 51 s (4 atoms, 2,128 k-points) on 4 vCPUs (AMD EPYC), summing to 3.8 min.", "r²SCAN single point, 10 runs (cell with vacuum): from 15 s (24 atoms, 28 k-points) to 70 s (24 atoms, 112 k-points) on 16 vCPUs (AMD EPYC), summing to 5.8 min.", "r²SCAN single point with band energies, 4 runs (cell with vacuum): from 21 s (28 atoms, 28 k-points, bands at 26 k-points) to 1.9 min (48 atoms, 16 k-points, bands at 20 k-points) on 16 vCPUs (AMD EPYC), summing to 4.2 min.", "r²SCAN single point with band energies (4 atoms, 196 k-points, bands at 1 k-point): 3 s on 4 vCPUs (AMD EPYC).", "HSE06 single point with band energies, 2 runs (4 atoms, 196 k-points, bands at 5 k-points): 15 s each on 16 vCPUs (AMD EPYC).", "HSE06 single point, 3 runs (cell with vacuum): from 2.9 min (20 atoms, 8 k-points) to 2.1 h (32 atoms, 8 k-points) on 16 vCPUs (AMD EPYC), summing to 2.2 h.", "Together these used 41 vCPU-hours.", "These runs were for 5 cuts of its faces together."]}}